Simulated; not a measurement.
{"formula": "Ba3TiO5", "space_group": "I4/mcm", "property": "shifts of the vibrations at Γ with pressure", "method": {"name": "harmonic modes at Γ, from force constants by perturbation theory in r²SCAN, in cells with 2% less and more volume, with the shape and atoms relaxed", "program": "The DFT code, with our own scripts for the modes and their slopes", "known_error": "In our tests on 14 insulators without moments, half of 62 measured slopes, all under 10 cm⁻¹ per GPa, were met within 0.4, and nine in ten within 1.1."}, "notes": ["A Grüneisen parameter is −d ln ν/d ln V, and a slope is that times the frequency over the bulk modulus, both at zero pressure and 0 K.", "A line whose frequency is imaginary or zero is given no shift.", "Under 50 cm⁻¹ neither a Grüneisen parameter nor a slope counts as a value, since a small error in the forces can change them much.", "In our tests, two codes' Grüneisen parameters differed by up to 0.15 for lines above 170 cm⁻¹, and mostly by up to 0.4 for those from 90 to 150, and none under 90 was compared. For a line near 90 cm⁻¹ that pressure softens fast, they were −5.9 and −4.4.", "Polar modes are taken at their transverse frequencies.", "A negative frequency is an imaginary one.", "Wavevectors q are in the reciprocal axes of the conventional cell.", "The remaining notes are on the crystal's structure and ground state.", "In a wide-gap oxide of Ti, V, Nb, Ta, Mo or W, the gap in r²SCAN is typically 0 to 15% below the measured edge of absorption, by our tests."], "caution": "Some of these results are doubtful; see the notes after them.", "structure": {"cell": {"a": 7.31, "c": 11.895}, "sites": [["Ba", "4a", 0, 0, 0.25], ["Ba", "8h", 0.1799, 0.6799, 0], ["Ti", "4b", 0, 0.5, 0.25], ["O", "4c", 0, 0, 0], ["O", "16l", 0.1391, 0.6391, 0.3427]], "relaxed_in": "r²SCAN", "starting_structure": "a calculated one from the Materials Project"}, "values": {"highest_mode_slope_cm-1_per_GPa": null, "highest_mode_gruneisen_parameter": null, "least_gruneisen_parameter_of_modes_from_50_cm-1": null, "modes": [{"frequency_cm-1": -63, "symmetry": "A2u", "allowed_in": "infrared", "gruneisen_parameter": null, "slope_cm-1_per_GPa": null, "kinetic_energy_and_motion": "Ba 53%, O 46%"}, {"frequency_cm-1": 32, "symmetry": "A2g", "allowed_in": "neither Raman nor infrared", "gruneisen_parameter": null, "slope_cm-1_per_GPa": null, "kinetic_energy_and_motion": "Ba 87%"}, {"frequency_cm-1": 62, "symmetry": "B1g", "allowed_in": "Raman", "gruneisen_parameter": null, "slope_cm-1_per_GPa": null, "kinetic_energy_and_motion": "Ba 100%"}, {"frequency_cm-1": 64, "symmetry": "Eg", "allowed_in": "Raman", "gruneisen_parameter": null, "slope_cm-1_per_GPa": null, "kinetic_energy_and_motion": "Ba 98%"}, {"frequency_cm-1": 71, "symmetry": "Eu", "allowed_in": "infrared", "gruneisen_parameter": null, "slope_cm-1_per_GPa": null, "kinetic_energy_and_motion": "Ba 68%, O 32%"}, {"frequency_cm-1": 85, "symmetry": "Eg", "allowed_in": "Raman", "gruneisen_parameter": null, "slope_cm-1_per_GPa": null, "kinetic_energy_and_motion": "Ba 66%, O 18%, Ti 16%"}, {"frequency_cm-1": 91, "symmetry": "A2g", "allowed_in": "neither Raman nor infrared", "gruneisen_parameter": null, "slope_cm-1_per_GPa": null, "kinetic_energy_and_motion": "O 59%, Ba 41%; turns TiO₄ groups"}, {"frequency_cm-1": 95, "symmetry": "Eu", "allowed_in": "infrared", "gruneisen_parameter": null, "slope_cm-1_per_GPa": null, "kinetic_energy_and_motion": "O 63%, Ba 34%"}, {"frequency_cm-1": 99, "symmetry": "B1u", "allowed_in": "neither Raman nor infrared", "gruneisen_parameter": null, "slope_cm-1_per_GPa": null, "kinetic_energy_and_motion": "Ba 100%"}, {"frequency_cm-1": 106, "symmetry": "B2u", "allowed_in": "neither Raman nor infrared", "gruneisen_parameter": null, "slope_cm-1_per_GPa": null, "kinetic_energy_and_motion": "O 100%; turns TiO₄ groups"}, {"frequency_cm-1": 106, "symmetry": "A1g", "allowed_in": "Raman", "gruneisen_parameter": null, "slope_cm-1_per_GPa": null, "kinetic_energy_and_motion": "Ba 100%"}, {"frequency_cm-1": 114, "symmetry": "Eu", "allowed_in": "infrared", "gruneisen_parameter": null, "slope_cm-1_per_GPa": null, "kinetic_energy_and_motion": "Ba 54%, O 35%"}, {"frequency_cm-1": 124, "symmetry": "B2g", "allowed_in": "Raman", "gruneisen_parameter": null, "slope_cm-1_per_GPa": null, "kinetic_energy_and_motion": "Ba 76%"}, {"frequency_cm-1": 133, "symmetry": "Eu", "allowed_in": "infrared", "gruneisen_parameter": null, "slope_cm-1_per_GPa": null, "kinetic_energy_and_motion": "Ba 66%, O 28%"}, {"frequency_cm-1": 133, "symmetry": "Eg", "allowed_in": "Raman", "gruneisen_parameter": null, "slope_cm-1_per_GPa": null, "kinetic_energy_and_motion": "O 59%, Ba 31%"}, {"frequency_cm-1": 150, "symmetry": "A1u", "allowed_in": "neither Raman nor infrared", "gruneisen_parameter": null, "slope_cm-1_per_GPa": null, "kinetic_energy_and_motion": "O 100%"}, {"frequency_cm-1": 158, "symmetry": "A2u", "allowed_in": "infrared", "gruneisen_parameter": null, "slope_cm-1_per_GPa": null, "kinetic_energy_and_motion": "O 70%, Ti 19%; shifts TiO₄ groups"}, {"frequency_cm-1": 162, "symmetry": "A2u", "allowed_in": "infrared", "gruneisen_parameter": null, "slope_cm-1_per_GPa": null, "kinetic_energy_and_motion": "Ba 57%, O 42%"}, {"frequency_cm-1": 173, "symmetry": "Eg", "allowed_in": "Raman", "gruneisen_parameter": null, "slope_cm-1_per_GPa": null, "kinetic_energy_and_motion": "O 84%, Ti 15%; turns TiO₄ groups"}, {"frequency_cm-1": 182, "symmetry": "A2g", "allowed_in": "neither Raman nor infrared", "gruneisen_parameter": null, "slope_cm-1_per_GPa": null, "kinetic_energy_and_motion": "Ba 72%, O 28%"}, {"frequency_cm-1": 199, "symmetry": "B2g", "allowed_in": "Raman", "gruneisen_parameter": null, "slope_cm-1_per_GPa": null, "kinetic_energy_and_motion": "O 52%, Ti 26%, Ba 22%; shifts TiO₄ groups"}, {"frequency_cm-1": 234, "symmetry": "Eu", "allowed_in": "infrared", "gruneisen_parameter": null, "slope_cm-1_per_GPa": null, "kinetic_energy_and_motion": "O 98%"}, {"frequency_cm-1": 257, "symmetry": "B1g", "allowed_in": "Raman", "gruneisen_parameter": null, "slope_cm-1_per_GPa": null, "kinetic_energy_and_motion": "O 100%; bends TiO₄ groups"}, {"frequency_cm-1": 268, "symmetry": "B1u", "allowed_in": "neither Raman nor infrared", "gruneisen_parameter": null, "slope_cm-1_per_GPa": null, "kinetic_energy_and_motion": "O 100%; bends TiO₄ groups"}, {"frequency_cm-1": 280, "symmetry": "Eu", "allowed_in": "infrared", "gruneisen_parameter": null, "slope_cm-1_per_GPa": null, "kinetic_energy_and_motion": "O 80%, Ti 19%"}, {"frequency_cm-1": 322, "symmetry": "Eg", "allowed_in": "Raman", "gruneisen_parameter": null, "slope_cm-1_per_GPa": null, "kinetic_energy_and_motion": "O 74%, Ti 23%; bends TiO₄ groups"}, {"frequency_cm-1": 328, "symmetry": "A2u", "allowed_in": "infrared", "gruneisen_parameter": null, "slope_cm-1_per_GPa": null, "kinetic_energy_and_motion": "O 65%, Ti 33%; bends TiO₄ groups"}, {"frequency_cm-1": 340, "symmetry": "A1u", "allowed_in": "neither Raman nor infrared", "gruneisen_parameter": null, "slope_cm-1_per_GPa": null, "kinetic_energy_and_motion": "O 100%; bends TiO₄ groups"}, {"frequency_cm-1": 349, "symmetry": "A1g", "allowed_in": "Raman", "gruneisen_parameter": null, "slope_cm-1_per_GPa": null, "kinetic_energy_and_motion": "O 100%; bends TiO₄ groups"}, {"frequency_cm-1": 380, "symmetry": "B2g", "allowed_in": "Raman", "gruneisen_parameter": null, "slope_cm-1_per_GPa": null, "kinetic_energy_and_motion": "O 74%, Ti 25%; bends TiO₄ groups"}, {"frequency_cm-1": 380, "symmetry": "Eu", "allowed_in": "infrared", "gruneisen_parameter": null, "slope_cm-1_per_GPa": null, "kinetic_energy_and_motion": "O 80%, Ti 19%"}, {"frequency_cm-1": 706, "symmetry": "A2u", "allowed_in": "infrared", "gruneisen_parameter": null, "slope_cm-1_per_GPa": null, "kinetic_energy_and_motion": "O 63%, Ti 37%; stretches Ti–O antisymmetrically"}, {"frequency_cm-1": 711, "symmetry": "B2g", "allowed_in": "Raman", "gruneisen_parameter": null, "slope_cm-1_per_GPa": null, "kinetic_energy_and_motion": "O 64%, Ti 35%; stretches Ti–O antisymmetrically"}, {"frequency_cm-1": 711, "symmetry": "Eu", "allowed_in": "infrared", "gruneisen_parameter": null, "slope_cm-1_per_GPa": null, "kinetic_energy_and_motion": "O 69%, Ti 31%; stretches Ti–O antisymmetrically"}, {"frequency_cm-1": 712, "symmetry": "Eg", "allowed_in": "Raman", "gruneisen_parameter": null, "slope_cm-1_per_GPa": null, "kinetic_energy_and_motion": "O 64%, Ti 36%; stretches Ti–O antisymmetrically"}, {"frequency_cm-1": 769, "symmetry": "A1g", "allowed_in": "Raman", "gruneisen_parameter": null, "slope_cm-1_per_GPa": null, "kinetic_energy_and_motion": "O 100%; stretches Ti–O symmetrically"}, {"frequency_cm-1": 771, "symmetry": "B1u", "allowed_in": "neither Raman nor infrared", "gruneisen_parameter": null, "slope_cm-1_per_GPa": null, "kinetic_energy_and_motion": "O 100%; stretches Ti–O symmetrically"}], "bulk_modulus_GPa": 75, "percent_change_of_axes_for_1_percent_of_volume": {"a": 0.4, "c": 0.19}}, "ground_state": {"method": "r²SCAN", "program": "dft", "energy_above_hull_meV_per_atom": 0, "magnetic_order": "none"}, "notes_on_the_results": {"notes": ["An imaginary frequency means that in r²SCAN the crystal would distort along that vibration. Moving the atoms along the vibration at 63i cm⁻¹ would lower the space group to I4cm.", "No shift counts as a value, since the structure is unstable as calculated.", "Its harmonic spectrum, by frozen waves, has a mode of 94i cm⁻¹ at the zone-boundary point q = (0, 0, 1), so the crystal may distort at 0 K, and all of this is for the undistorted structure."]}, "run_times": {"this_property": ["r²SCAN relaxation in a fixed cell, 5 runs (18 atoms, 5×5×5 k-mesh): from 7 s (1 step) to 14 s (4 steps) on 16 vCPUs (AMD EPYC), summing to 49 s.", "r²SCAN DFPT Γ-point phonons with their ground state, 3 runs (18 atoms, 32 k-points): 20 to 25 s each on 16 vCPUs (AMD EPYC), summing to 69 s.", "Together these used 31 vCPU-minutes."]}}